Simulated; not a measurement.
{"formula": "CuI", "space_group": "F-43m", "property": "band gap", "method": {"name": "HSE06, without phonons or spin–orbit coupling, but for the values that name the coupling", "program": "dft", "known_error": "In our tests on 80 compounds of Cu or Ag, HSE06 missed the measured gap by 0.35 eV on average, and was usually too narrow."}, "notes": ["The change that spin–orbit coupling makes to the gap is from HSE06 made self-consistent with it.", "The remaining notes are on the crystal's structure and ground state.", "A real form can lie above another if it is made at high pressure or temperature. DFT can also misrank two forms, as r²SCAN puts rutile above anatase, and hcp Co above bcc.", "r²SCAN binds monovalent Cu in halides too weakly against divalent Cu and the metal, by 0.3 to 0.5 eV for each Cu atom in our tests against measurement. So it makes the real CuCl, CuBr and CuI unstable, and halides with less Cu too stable."], "caution": "The crystal's structure or ground state is in some doubt; see the notes after the results.", "structure": {"cell": {"a": 5.981}, "sites": [["Cu", "4a", 0, 0, 0], ["I", "4c", 0.25, 0.25, 0.25]], "relaxed_in": "r²SCAN+rVV10", "starting_structure": "a measured one from the Crystallography Open Database"}, "values": {"band_gap_eV": 2.72, "gap_type": "direct", "valence_top_at": "Γ", "conduction_bottom_at": "Γ", "least_direct_gap_eV": 2.72, "band_gap_with_spin_orbit_eV": 2.49, "least_direct_gap_with_spin_orbit_eV": 2.49}, "measured": ["The measured band gap is 3.12 eV, at an unstated temperature, taken here to be of the form with space group F-43m (quoted by Jana and Śmiga, arXiv:2611.38481, 2026).", "A measured gap includes the effects of vibrations and of spin–orbit coupling, which usually narrow it, and an optical one is lower again by the exciton's binding. Where the gap is indirect, a value that isn't said to be direct or indirect may be the lowest direct gap.", "Measured: band gap 3.12 eV (γ, zincblende, 0 K, direct).", "Measured: band gap 3.12 eV.", "Measured: band gap 2.95 eV (298 K).", "Measured: band gap 2.95 eV.", "Measured: band gap 3.12 eV (γ, zincblende, direct).", "Measured: band gap 3.1 eV (zincblende)."], "ground_state": {"method": "r²SCAN+rVV10", "program": "dft", "energy_above_hull_meV_per_atom": 26, "band_gap_eV": 1.68, "band_gap_with_spin_orbit_eV": 1.53, "magnetic_order": "none"}, "notes_on_the_results": {"notes": ["The remaining notes are on the crystal's structure and ground state.", "Another structure of this formula, one from the Materials Project in space group P3m1, lies 12 meV per atom below the crystal."]}, "run_times": {"this_property": ["HSE06 single point with band energies (2 atoms, 6×6×6 k-mesh, bands at 1 k-point): 12 s on 16 vCPUs (AMD EPYC).", "HSE06 single point (2 atoms, 4×4×4 k-mesh): 5 s on 16 vCPUs (AMD EPYC).", "HSE06+SOC single point (2 atoms, 4×4×4 k-mesh): 8 s on 16 vCPUs (AMD EPYC).", "Together these used 6.7 vCPU-minutes."]}}